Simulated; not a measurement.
{"formula": "Ba3MnAs3", "space_group": "Cmce", "property": "magnetic ground state among collinear orders", "method": {"name": "r²SCAN+rVV10", "program": "dft", "known_error": "On metals of V to Ni other than oxides and halides in our tests, it told rightly whether a magnet has a net moment or is an antiferromagnet in 82 of 96, made strong magnets' net moments 14% too large on average, and gave moments to 13 of 22 that have no magnetic order. Its competing phases and elements may have used any of our builds. Put on one zero, their energies agreed within 0.13 meV per atom in nine of ten, but about one magnetic run in fifty ended in another state."}, "notes": ["The moments are spins alone, and a site's is that within a sphere whose radius is about 0.4 of its atom's shortest bond.", "A label such as As1 counts that element's sites, in the structure's order.", "The polarisation is averaged over about 0.1 eV.", "r²SCAN+rVV10 can give a metal moments that are too large, or that the real one lacks, and can choose the wrong order."], "caution": "Some of these results are doubtful; see the notes after them.", "structure": {"cell": {"a": 19.869, "b": 6.845, "c": 13.346}, "sites": [["Ba", "8f", 0, 0.1711, 0.1533], ["Ba", "16g", 0.1755, 0.1877, 0.8695], ["Mn", "8d", 0.4175, 0, 0], ["As", "8f", 0, 0.2021, 0.4032], ["As", "16g", 0.1566, 0.1899, 0.6173]], "relaxed_in": "r²SCAN+rVV10", "starting_structure": "a calculated one from the Alexandria database"}, "values": {"magnetic_order": "ferromagnetic", "kind_of_order_is_decided_in_this_method": true, "net_moment_μB_per_formula_unit": 4.0, "magnetisation_T": 0.21, "site_moments_μB": {"Mn": 3.81, "As1": -0.1, "As2": -0.07}, "spin_polarisation_at_fermi_level_percent": 100, "whole_band_gap_of_the_insulating_spin_eV": 1.21, "list_of_orders": [{"order": "parallel spins", "energy_meV_per_magnetic_atom": 0}, {"order": "spins opposed in none of the Mn–Mn pairs at 3.28 Å, none at 6.85 Å, none at 7.48 Å and half at 7.50 Å", "energy_meV_per_magnetic_atom": 17.9}, {"order": "spins opposed in none of the Mn–Mn pairs at 3.28 Å, none at 6.85 Å, all at 7.48 Å and none at 7.50 Å", "energy_meV_per_magnetic_atom": 23}, {"order": "spins opposed in none of the Mn–Mn pairs at 3.28 Å, all at 6.85 Å, half at 7.48 Å and half at 7.50 Å", "energy_meV_per_magnetic_atom": 36}, {"order": "spins opposed in all of the Mn–Mn pairs at 3.28 Å, none at 6.85 Å, none at 7.48 Å and none at 7.50 Å", "energy_meV_per_magnetic_atom": 68}]}, "ground_state": {"method": "r²SCAN+rVV10", "program": "dft", "energy_above_hull_meV_per_atom": 65}, "notes_on_the_results": {"notes": ["By their coarse meshes of k-points, the list's energies can be several meV off.", "This is the lowest state found from 14 collinear starts. The list's distances and energies, per Mn, are from rougher runs with fewer k-points, on the structure relaxed from parallel spins. With the full k-points, and relaxed only where that promised a gain, the best other state of short period (spins opposed in none of the pairs at 3.28 Å, none at 6.85 Å, all at 7.48 Å and none at 7.50 Å) lies 23 meV per Mn higher. An order that turns over less often, as with two layers up and two down, or unevenly, as with one spin in four, lies closer to parallel spins, at +17.9 meV per Mn in the rougher runs, but isn't counted as the best other state. The list leaves out further states, from +39 up.", "The ground state's Fermi level lies about 0.6 eV below a gap of about 0.4 eV, with 4 holes between them for every 28 atoms. It is a half-metal, with its gap in the minority spin."]}}